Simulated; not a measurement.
{"formula": "MoO3", "space_group": "R3c", "property": "shifts of the vibrations at Γ with pressure", "method": {"name": "harmonic modes at Γ, from force constants by perturbation theory in r²SCAN, in cells with 2% less and more volume, with the shape and atoms relaxed", "program": "The DFT code, with our own scripts for the modes and their slopes", "known_error": "In our tests on 14 insulators without moments, half of 62 measured slopes, all under 10 cm⁻¹ per GPa, were met within 0.4, and nine in ten within 1.1."}, "notes": ["A Grüneisen parameter is −d ln ν/d ln V, and a slope is that times the frequency over the bulk modulus, both at zero pressure and 0 K.", "In our tests, two codes' Grüneisen parameters differed by up to 0.15 for lines above 170 cm⁻¹, and mostly by up to 0.4 for those from 90 to 150, and none under 90 was compared. For a line near 90 cm⁻¹ that pressure softens fast, they were −5.9 and −4.4.", "Polar modes are taken at their transverse frequencies.", "The remaining notes are on the crystal's structure and ground state.", "The gap in r²SCAN is typically 20 to 30% too narrow, by our tests."], "caution": "The crystal's structure or ground state is in some doubt; see the notes after the results.", "structure": {"cell": {"a": 5.266, "c": 13.459}, "sites": [["Mo", "6a", 0, 0, 0], ["O", "18b", 0.0002, 0.4286, 0.2747]], "relaxed_in": "r²SCAN", "starting_structure": "a calculated one from the Alexandria database"}, "values": {"highest_mode_slope_cm-1_per_GPa": -2.3, "highest_mode_gruneisen_parameter": -0.06, "least_gruneisen_parameter_of_modes_from_50_cm-1": -0.4, "modes": [{"frequency_cm-1": 72, "symmetry": "E", "allowed_in": "Raman and infrared", "gruneisen_parameter": 8.0, "slope_cm-1_per_GPa": 19.9, "kinetic_energy_and_motion": "O 87%"}, {"frequency_cm-1": 162, "symmetry": "A1", "allowed_in": "Raman and infrared", "gruneisen_parameter": 7.0, "slope_cm-1_per_GPa": 39.6, "kinetic_energy_and_motion": "O 100%"}, {"frequency_cm-1": 227, "symmetry": "A2", "allowed_in": "neither Raman nor infrared", "gruneisen_parameter": 0.43, "slope_cm-1_per_GPa": 3.4, "kinetic_energy_and_motion": "O 85%, Mo 15%"}, {"frequency_cm-1": 229, "symmetry": "E", "allowed_in": "Raman and infrared", "gruneisen_parameter": -0.16, "slope_cm-1_per_GPa": -1.3, "kinetic_energy_and_motion": "Mo 62%, O 38%"}, {"frequency_cm-1": 292, "symmetry": "E", "allowed_in": "Raman and infrared", "gruneisen_parameter": 0.16, "slope_cm-1_per_GPa": 1.6, "kinetic_energy_and_motion": "O 92%"}, {"frequency_cm-1": 335, "symmetry": "A1", "allowed_in": "Raman and infrared", "gruneisen_parameter": -0.4, "slope_cm-1_per_GPa": -4.7, "kinetic_energy_and_motion": "O 72%, Mo 28%"}, {"frequency_cm-1": 338, "symmetry": "E", "allowed_in": "Raman and infrared", "gruneisen_parameter": 0.03, "slope_cm-1_per_GPa": 0.4, "kinetic_energy_and_motion": "O 79%, Mo 21%"}, {"frequency_cm-1": 363, "symmetry": "A2", "allowed_in": "neither Raman nor infrared", "gruneisen_parameter": 0.92, "slope_cm-1_per_GPa": 11.6, "kinetic_energy_and_motion": "Mo 82%, O 18%"}, {"frequency_cm-1": 415, "symmetry": "A2", "allowed_in": "neither Raman nor infrared", "gruneisen_parameter": -0.16, "slope_cm-1_per_GPa": -2.3, "kinetic_energy_and_motion": "O 100%"}, {"frequency_cm-1": 415, "symmetry": "E", "allowed_in": "Raman and infrared", "gruneisen_parameter": 0.12, "slope_cm-1_per_GPa": 1.7, "kinetic_energy_and_motion": "O 99%"}, {"frequency_cm-1": 690, "symmetry": "E", "allowed_in": "Raman and infrared", "gruneisen_parameter": 0.08, "slope_cm-1_per_GPa": 2.0, "kinetic_energy_and_motion": "O 92%; stretches Mo–O"}, {"frequency_cm-1": 812, "symmetry": "A1", "allowed_in": "Raman and infrared", "gruneisen_parameter": -0.16, "slope_cm-1_per_GPa": -4.6, "kinetic_energy_and_motion": "O 95%; stretches Mo–O"}, {"frequency_cm-1": 833, "symmetry": "E", "allowed_in": "Raman and infrared", "gruneisen_parameter": -0.04, "slope_cm-1_per_GPa": -1.1, "kinetic_energy_and_motion": "O 80%, Mo 20%; stretches Mo–O"}, {"frequency_cm-1": 1021, "symmetry": "A2", "allowed_in": "neither Raman nor infrared", "gruneisen_parameter": -0.06, "slope_cm-1_per_GPa": -2.3, "kinetic_energy_and_motion": "O 97%; stretches Mo–O"}], "bulk_modulus_GPa": 29, "percent_change_of_axes_for_1_percent_of_volume": {"a": 0.47, "c": 0.05}}, "ground_state": {"method": "r²SCAN", "program": "dft", "energy_above_hull_meV_per_atom": 14, "magnetic_order": "none"}, "notes_on_the_results": {"notes": ["A separate calculation of its harmonic spectrum, by frozen waves, found no imaginary mode at its own wavevectors.", "The remaining notes are on the crystal's structure and ground state.", "The crystal's relaxation began in space group Cc with 8 atoms in the primitive cell, and ended within 0.03 Å of the higher symmetry of space group R3c.", "The crystal lies 14 meV per atom above another structure of this formula, one from the Materials Project in space group P2_1/c."]}, "run_times": {"this_property": ["r²SCAN relaxation in a fixed cell, 9 runs (8 atoms, 7×7×7 k-mesh): from 8 s (1 step) to 17 s (7 steps) on 16 vCPUs (AMD EPYC), summing to 1.9 min.", "r²SCAN DFPT Γ-point phonons with their ground state, 3 runs (8 atoms, 5×5×5 k-mesh): 12 to 14 s each on 16 vCPUs (AMD EPYC), summing to 38 s.", "Together these used 41 vCPU-minutes."]}}